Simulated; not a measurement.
{"formula": "Li2ZnGeO4", "space_group": "Pc", "property": "lattice thermal conductivity", "of": {"temperature_K": 300}, "method": {"name": "the phonons' Boltzmann equation with three-phonon, four-phonon and isotope scattering, and wave-like tunnelling between branches, on forces from r²SCAN", "program": "The DFT code, phono3py 4.13 and FourPhonon 1.3, with our own scripts for the force constants", "known_error": "In our test of r²SCAN near 300 K on 44 crystals that are bonded in three dimensions, it lay typically 13% above single crystals' measured values and 50% above polycrystals', and one in ten was off by a factor of 2."}, "notes": ["The conductivity is a mean over directions, for the perfect lattice as it is at 0 K, whether or not that survives to this temperature.", "The force constants were fitted to the forces in 142 randomly displaced supercells, with Born charges found by perturbation theory with r²SCAN.", "The strongest bonds set the cubic forces' share, which says little of a loosely held atom.", "The carriers' medians are weighted by the heat that each mode carries, and that of the free path needn't be the product of the other two. These medians follow whichever modes still carry the heat, so more scattering can raise them.", "Branches are counted from the lowest at each wavevector.", "The phonons' mesh has 405 wavevectors, and a listed mode's share of the heat is that of all its equivalent wavevectors together. The modes nearest Γ also stand for the longer waves that the mesh misses, so their shares, and those of the lowest frequencies, depend on the mesh.", "Tunnelling between branches is in the conductivity, and is left out of the shares of the heat and of the medians.", "The crystal is taken as perfectly ordered, and any mixing of its elements on one kind of site, as in a solid solution, would usually lower the conductivity, and greatly if their masses differ widely.", "Wavevectors q are in the reciprocal axes of the conventional cell.", "The remaining notes are on the crystal's structure and ground state.", "The gap in r²SCAN is typically 20 to 30% too narrow, by our tests."], "structure": {"cell": {"a": 5.028, "b": 5.421, "c": 8.069, "beta": 128.33}, "sites": [["Li", "2a", 0, 0.164, 0], ["Li", "2a", 0.2512, 0.3282, 0.7515], ["Zn", "2a", 0.7462, 0.3343, 0.2477], ["Ge", "2a", 0.4946, 0.1682, 0.5003], ["O", "2a", 0.1436, 0.1751, 0.4997], ["O", "2a", 0.3778, 0.3221, 0.2711], ["O", "2a", 0.6083, 0.1386, 0.0005], ["O", "2a", 0.8375, 0.3211, 0.7289]], "relaxed_in": "r²SCAN", "starting_structure": "a calculated one from the Materials Project"}, "values": {"conductivity_W_per_m_K": 14, "conductivity_by_axis_W_per_m_K": {"a": 15, "b": 13, "c": 13}, "principal_conductivities_W_per_m_K": [12, 13, 15], "isotopically_pure_conductivity_W_per_m_K": 14, "conductivity_in_100_nm_grains_W_per_m_K": 6.7, "conductivity_by_axis_within_one_100_nm_grain_W_per_m_K": {"a": 8.0, "b": 6.2, "c": 6.8}, "frequency_below_which_heat_is_carried_in_100_nm_grains_cm-1": {"50%": 80, "90%": 188}, "percent_of_heat_by_the_lowest_three_branches_in_100_nm_grains": 77, "lattice_thermal_diffusivity_mm2_per_s": 4.9, "isochoric_heat_capacity_MJ_per_m3_K": 2.79, "heat_carriers": {"median_free_path_nm": 110, "median_speed_km_per_s": 3.1, "median_lifetime_ps": 29, "percent_of_heat_capacity_that_carries_half_the_heat": 0.75}, "frequency_below_which_heat_is_carried_cm-1": {"50%": 64, "90%": 117}, "percent_of_heat_by_frequency_cm-1": {"0 to 40": 23, "40 to 60": 25, "60 to 80": 22, "80 to 100": 16, "100 to 120": 5, "120 to 140": 2, "140 to 160": 1, "160 to 180": 1, "180 to 200": 1, "over 200": 4}, "percent_of_heat_by_branch": {"1": 35, "2": 32, "3": 21, "4": 2, "5": 2, "6": 1, "7 to 48": 8}, "modes_that_carry_the_most_heat": [{"branch": 3, "at": "q = (0, 1/9, 0)", "equivalent_wavevectors": 2, "frequency_cm-1": 43, "speed_km_per_s": 6.1, "lifetime_ps": 58, "percent_of_heat": 2.7}, {"branch": 2, "at": "q = (0, 1/9, 0)", "equivalent_wavevectors": 2, "frequency_cm-1": 23, "speed_km_per_s": 3.3, "lifetime_ps": 200, "percent_of_heat": 2.7}, {"branch": 1, "at": "q = (1/9, 0, −1/5)", "equivalent_wavevectors": 2, "frequency_cm-1": 26, "speed_km_per_s": 3.0, "lifetime_ps": 170, "percent_of_heat": 2.6}, {"branch": 3, "at": "q = (1/9, 1/9, 0)", "equivalent_wavevectors": 4, "frequency_cm-1": 68, "speed_km_per_s": 5.4, "lifetime_ps": 29, "percent_of_heat": 2.4}, {"branch": 3, "at": "q = (1/9, 1/9, −1/5)", "equivalent_wavevectors": 4, "frequency_cm-1": 64, "speed_km_per_s": 5.5, "lifetime_ps": 29, "percent_of_heat": 2.4}, {"branch": 3, "at": "q = (1/9, 0, 0)", "equivalent_wavevectors": 2, "frequency_cm-1": 55, "speed_km_per_s": 5.6, "lifetime_ps": 38, "percent_of_heat": 2.1}, {"branch": 3, "at": "q = (1/9, 0, −1/5)", "equivalent_wavevectors": 2, "frequency_cm-1": 51, "speed_km_per_s": 5.7, "lifetime_ps": 38, "percent_of_heat": 2.1}, {"branch": 1, "at": "q = (1/9, 0, 0)", "equivalent_wavevectors": 2, "frequency_cm-1": 29, "speed_km_per_s": 3.1, "lifetime_ps": 120, "percent_of_heat": 2.1}], "heat_capacity_weighted_anharmonic_linewidth_percent_of_frequency": 1.1, "cubic_forces_at_classical_thermal_displacements_percent_of_harmonic": 18, "four_phonon_percent_of_heat_carrying_phonons_scattering": 4, "tunnelling_percent_of_conductivity": 2}, "ground_state": {"method": "r²SCAN", "program": "dft", "energy_above_hull_meV_per_atom": 0, "magnetic_order": "none"}, "notes_on_the_results": {"notes": ["The direction of the lowest principal value lies 6° from the normal to a and b.", "The conductivity would be 5% higher without four-phonon scattering, and unchanged in the relaxation-time approximation.", "Our own correction for the longest sound waves, which phono3py's mesh samples poorly, gives 16% of the conductivity.", "The grains' walls are taken to scatter every phonon. The conductivity in grains includes 0.23 W/(m K) of tunnelling, which was calculated again with the walls' scattering added to the modes' widths. The values by axis within one grain include tunnelling.", "By the fitted force constants, the lowest optical mode at Γ is 117 cm⁻¹, moving the atoms mostly along b, with 53% of its kinetic energy on Zn, 29% on Ge and 17% on O; and the lowest mode of the waves that double the cell, at q = (0, 1/2, 0), is 76 cm⁻¹, with 41% of its kinetic energy on Zn, 31% on Ge and 24% on O. A mode can be low because its atoms are heavy, so these shares needn't show which atom is held most loosely.", "A separate calculation of its harmonic spectrum, by frozen waves, found no imaginary mode at its own wavevectors."]}, "run_times": {"this_property": ["Drawing of randomly displaced supercells: 5 s on 4 vCPUs (AMD EPYC).", "r²SCAN single point, 111 runs: from 5 s (48 atoms, 6 k-points) to 96 s (64 atoms, 2×2×2 k-mesh) on 4 vCPUs, summing to 40 min.", "r²SCAN single point, 35 runs: from 6 s (80 atoms, 4 k-points) to 18 s (80 atoms, 6 k-points) on 16 vCPUs, summing to 6.3 min.", "r²SCAN DFPT permittivity and Born charges with their ground state (16 atoms, 54 k-points, further k-points of its own for the field's response): 22 s on 4 vCPUs (AMD EPYC 9R45).", "phono3py and FourPhonon, phonon Boltzmann transport with three-phonon scattering and randomly sampled four-phonon processes, after a fit of force constants to given forces (16 atoms, 405 three-phonon q-points): 11 min on 16 vCPUs (AMD EPYC).", "Together these used 7.2 vCPU-hours."]}}